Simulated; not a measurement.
{"material": "Lu5Ge3C", "space_group": "P6_3/mcm (193)", "method": "Plane-wave PAW DFT in our DFT code, on a perfect, fully ordered crystal, which may really be disordered, or stable only at another pressure or temperature. The main method, r²SCAN, relaxed it at 0 K within its space group, and searched its primitive cell for a lower electronic or magnetic state. Its Fermi surface is in r²SCAN, PBEsol, LAK (the meta-GGA of Lebeda, Aschebrock and Kümmel), HSE06 and r²SCAN with spin–orbit coupling, all from that structure and any moments, with no further search. Spin–orbit coupling is left out unless it's named. The interpolated bands were cut into sheets at a row of energies, for a thermal mean at 295 K, and Chambers's formula was summed over the electrons' semiclassical orbits on them, without magnetic breakdown. Except in any section on phonons, the scattering isn't calculated. Every state is assumed to have either the same mean free path λ or the same relaxation time, whose size then cancels from the weak-field Hall coefficient. In r²SCAN, PBEsol, LAK, HSE06 and r²SCAN with spin–orbit coupling the sheets are the program's coarser ones, since the run with the usual ones failed. The Hall tensors for assumed scattering in r²SCAN, PBEsol, LAK, HSE06 and r²SCAN with spin–orbit coupling, at 295 K, and any bands' parts of them, come instead from further runs, in which our own code summed the weak-field limit of Chambers's formula over the sheets' triangles, with no orbits. Those sheets were cut at the usual accuracy, though in HSE06 without the program's optional refinement.", "definitions": "The Hall tensor R is that of E = (R B) × J, and is negative for electrons. Its mean is a third of its trace. The Hall density is 1/|eR|, from that mean, and counts the carriers only for a single round pocket. ρλ is the resistivity times an equal path, and its mean is that of the mean conductivity. The Hall mobility is the size of the mean R over the mean resistivity, so in an anisotropic metal it mixes directions. It's left out where the anisotropy is extreme, or puts it above the mobility for every choice of axes. The ballistic conductance is per area of the named plane. x lies along a, y in the plane of a and b, and z at right angles to both.", "tests": "Our tests, as shares of a Hall tensor's largest component (or of 0.5e-10 m³/C, if that is more), for assumed scattering: in the main method, finer meshes and sheets moved about 4,000 metals' tensors at 0 K by a median 0.3%, about one in 100 by over 10%, and the worst by 56%. Our own sum over the triangles stands in for the orbits where the usual sheets failed, where ρλ differs over tenfold between directions, or where the tensors at 0 and 295 K lie very far apart. In PBEsol, VASP with BoltzTraP2 repeated 131 cells of up to 8 atoms within a median 2.5% for equal paths and 5% for equal times, though a tenth were over about 20% off, and the worst 73%. The finer settings moved the mean transverse magnetoresistance at 100 T nm by a median 0.3% of itself and up to 20%, where it's over 0.001%. HSE06's k-mesh is twice as coarse as the others', and neither it nor the phonons' meshes were tested.", "lab_check": "Our Hall coefficients missed their lab check, which was fixed beforehand for equal paths. In 15 nonmagnetic compounds at room temperature, two of them silicides and none an aluminide, the main method's differed from the measured ones by a median 59%, with one sign wrong, and 5 of 14 elements' signs were wrong too. For equal times the compounds' differed by 57%, with no sign wrong. With the phonons' own scattering they differed by 39%, with no sign wrong, in the 14 that gave a value. Most of the measurements are of films or were read off figures, and three doubtful ones were left out. Other studies of three of our worst misses, which we looked for only afterwards, differ from those used by up to tenfold and lie nearer to ours, so these figures may overstate our errors up to twofold.", "series": ["Crystals in P6_3/mcm with 2 C, 6 Ge and 4+6 X in the primitive cell: Hall coefficients"], "doubts": ["Some of these results are doubtful; see the notes after them."], "with_the_phonons'_scattering": "Its phonons weren't calculated, so its stability is unchecked too.", "Hall_coefficient_at_295_K_for_assumed_scattering_1e-10_m3_C": {"r²SCAN": {"equal_mean_free_paths": {"field along a": 10.1, "field along c": -13.9, "mean": 2.06}, "equal_relaxation_times": {"field along a": 11.6, "field along c": -6.4, "mean": 5.62}}, "PBEsol": {"equal_mean_free_paths": {"field along a": 9.11, "field along c": -4.58, "mean": 4.54}, "equal_relaxation_times": {"field along a": 8.67, "field along c": 7.49, "mean": 8.28}}, "LAK": {"equal_mean_free_paths": {"field along a": 9.85, "field along c": -16.9, "mean": 0.93}, "equal_relaxation_times": {"field along a": 11.4, "field along c": -12.0, "mean": 3.61}}, "HSE06": {"equal_mean_free_paths": {"field along a": 11.0, "field along c": -15.9, "mean": 1.99}, "equal_relaxation_times": {"field along a": 11.0, "field along c": -24.9, "mean": -0.942}}, "r²SCAN with spin–orbit coupling": {"equal_mean_free_paths": {"field along a": 10.1, "field along c": -15.1, "mean": 1.74}, "equal_relaxation_times": {"field along a": 10.8, "field along c": -8.95, "mean": 4.22}}}, "its_mean_for_equal_paths": {"sign": "All 5 methods with a value have it positive, though they share that assumption.", "range_across_methods_1e-10_m3_C": 3.61, "as_percent_of_their_mean_size": 160.0, "equal_times_give_the_opposite_sign_in": ["HSE06"]}, "from_that_mean": {"r²SCAN": {"sign": "as of holes", "Hall_density_1e22_per_cm3": 3.03, "Hall_density_per_atom": 0.62, "Hall_mobility_for_each_nm_of_path_cm2_V_s": 0.757}, "PBEsol": {"sign": "as of holes", "Hall_density_1e22_per_cm3": 1.37, "Hall_density_per_atom": 0.281, "Hall_mobility_for_each_nm_of_path_cm2_V_s": 1.8}, "r²SCAN with spin–orbit coupling": {"sign": "as of holes", "Hall_density_1e22_per_cm3": 3.58, "Hall_density_per_atom": 0.733, "Hall_mobility_for_each_nm_of_path_cm2_V_s": 0.623}}, "by_band_in_r²SCAN_for_equal_paths": {"about": "The bands near the Fermi level, upwards in energy, but for those with next to no part. Two that a screw axis sticks together on a face of the zone count as one.", "bands": [{"percent_of_the_conductivity": 10.4, "part_of_the_mean_Hall_coefficient_1e-10_m3_C": 5.99}, {"percent_of_the_conductivity": 89.6, "part_of_the_mean_Hall_coefficient_1e-10_m3_C": -3.92}, {"percent_of_the_conductivity": 0.0, "part_of_the_mean_Hall_coefficient_1e-10_m3_C": -0.007}]}, "magnetoresistance": {"about": "The rise of the resistivity in a field, in % and to no finer than 0.001, for equal paths. It depends only on the field times the path. A mean is over fields and currents along x, y and z. These values have no lab check.", "transverse_mean": {"r²SCAN": {"100 T nm": 3.0, "1000 T nm": 63.0}, "PBEsol": {"100 T nm": 2.6, "1000 T nm": 48.0}, "LAK": {"100 T nm": 3.0, "1000 T nm": 65.0}, "HSE06": {"100 T nm": 3.1, "1000 T nm": 75.0}, "r²SCAN with spin–orbit coupling": {"100 T nm": 3.0, "1000 T nm": 66.0}}, "longitudinal_mean": {"r²SCAN": {"100 T nm": 1.5, "1000 T nm": 23.0}, "PBEsol": {"100 T nm": 1.2, "1000 T nm": 18.0}, "LAK": {"100 T nm": 1.5, "1000 T nm": 22.0}, "HSE06": {"100 T nm": 1.6, "1000 T nm": 24.0}, "r²SCAN with spin–orbit coupling": {"100 T nm": 1.3, "1000 T nm": 21.0}}, "in_r²SCAN_at_100_T_nm": {"field along x": {"current along x": 2.1, "current along y": 4.3, "current along z": 2.2}, "field along y": {"current along x": 4.4, "current along y": 2.0, "current along z": 2.2}, "field along z": {"current along x": 2.4, "current along y": 2.4, "current along z": 0.33}}}, "Fermi_surface": {"r²SCAN": {"rho_lambda_1e-16_ohm_m2": {"along a": 52.4, "along c": 13.9, "mean": 27.2}, "mean_speed_1e5_m_s": 2.77, "ballistic_conductance_1e15_S_m2": {"(0001)": 0.417, "(10-10)": 0.176, "(11-20)": 0.176, "(10-11)": 0.339}}, "PBEsol": {"rho_lambda_1e-16_ohm_m2": {"along a": 44.9, "along c": 13.5, "mean": 25.3}, "mean_speed_1e5_m_s": 2.69, "ballistic_conductance_1e15_S_m2": {"(0001)": 0.432, "(10-10)": 0.199, "(11-20)": 0.198, "(10-11)": 0.361}}, "LAK": {"rho_lambda_1e-16_ohm_m2": {"along a": 53.6, "along c": 14.0, "mean": 27.6}, "mean_speed_1e5_m_s": 2.95, "ballistic_conductance_1e15_S_m2": {"(0001)": 0.413, "(10-10)": 0.173, "(11-20)": 0.172, "(10-11)": 0.336}}, "HSE06": {"rho_lambda_1e-16_ohm_m2": {"along a": 55.8, "along c": 14.7, "mean": 28.8}, "mean_speed_1e5_m_s": 3.26, "ballistic_conductance_1e15_S_m2": {"(0001)": 0.394, "(10-10)": 0.165, "(11-20)": 0.165, "(10-11)": 0.322}}, "r²SCAN with spin–orbit coupling": {"rho_lambda_1e-16_ohm_m2": {"along a": 53.8, "along c": 14.3, "mean": 28.0}, "mean_speed_1e5_m_s": 2.71, "ballistic_conductance_1e15_S_m2": {"(0001)": 0.406, "(10-10)": 0.172, "(11-20)": 0.171, "(10-11)": 0.33}}}, "at_0_K": {"Hall_coefficient_1e-10_m3_C": {"r²SCAN": {"equal_mean_free_paths": {"field along a": 11.9, "field along c": -16.6, "mean": 2.41}, "equal_relaxation_times": {"field along a": 13.3, "field along c": -11.2, "mean": 5.12}}}, "largest_change_of_a_component_with_finer_meshes_and_sheets_in_r²SCAN": {"equal_mean_free_paths": {"1e-10_m3_C": 0.18, "percent_of_the_largest_component": 1.1}, "equal_relaxation_times": {"1e-10_m3_C": 0.056, "percent_of_the_largest_component": 0.4}}}, "copper_calculated_likewise": {"Hall_coefficient_at_295_K_1e-10_m3_C": {"with_the_phonons'_scattering": {"r²SCAN": -0.399, "PBEsol": -0.389, "RPBE": -0.477}, "equal_mean_free_paths": {"r²SCAN": -0.357, "PBEsol": -0.358, "LAK": -0.35, "HSE06": -0.375}, "equal_relaxation_times": {"r²SCAN": -0.452, "PBEsol": -0.453, "LAK": -0.444, "HSE06": -0.472}}, "transverse_magnetoresistance_at_100_T_nm_percent": {"r²SCAN": 0.027, "PBEsol": 0.027, "LAK": 0.027, "HSE06": 0.028}}, "structure_in_r²SCAN": {"conventional_cell": {"lengths_A": [8.236, 8.236, 6.2757], "angles_deg": [90.0, 90.0, 120.0]}, "primitive_vectors_A": [[8.236, 0.0, 0.0], [-4.118, 7.1326, 0.0], [0.0, 0.0, 6.2757]], "fractional_sites": [["Lu", 0.3333, 0.6667, 0.0], ["Lu", 0.6667, 0.3333, 0.5], ["Lu", 0.6667, 0.3333, 0.0], ["Lu", 0.3333, 0.6667, 0.5], ["Lu", 0.2204, 0.0, 0.25], ["Lu", 0.0, 0.2204, 0.25], ["Lu", 0.7796, 0.7796, 0.25], ["Lu", 0.7796, 0.0, 0.75], ["Lu", 0.0, 0.7796, 0.75], ["Lu", 0.2204, 0.2204, 0.75], ["Ge", 0.591, 0.0, 0.25], ["Ge", 0.0, 0.591, 0.25], ["Ge", 0.409, 0.409, 0.25], ["Ge", 0.409, 0.0, 0.75], ["Ge", 0.0, 0.409, 0.75], ["Ge", 0.591, 0.591, 0.75], ["C", 0.0, 0.0, 0.0], ["C", 0.0, 0.0, 0.5]]}, "notes_on_the_results": {"doubts": ["In HSE06 the program warned of a possible lower state, with a gap or unpaired spins, though true metals can get that warning too. None was searched for.", "In r²SCAN its bands' parts of the mean Hall coefficient for equal paths nearly cancel, so unequal scattering could change even its sign.", "In r²SCAN its ρλ differs 3.8-fold between directions, so a polycrystal's Hall coefficient can lie far from this mean."]}, "run_times": ["r²SCAN relaxation of the crystal, with a search for lower electronic states, in our DFT code (18 atoms): 229 s on 32 vCPUs (Intel Xeon).", "r²SCAN Fermi sheets at 295 K, with their orbits in a magnetic field, in our DFT code, in which at least one calculation stopped for want of memory: 236 s on 16 vCPUs (Intel Xeon).", "r²SCAN Fermi sheets at 295 K, with their orbits in a magnetic field, in our DFT code (18 atoms): 66 s on 16 vCPUs (AMD EPYC).", "r²SCAN Fermi sheets at 0 K, with their orbits in a magnetic field, in our DFT code, 2 runs (18 atoms): 51 to 85 s each on 16 vCPUs (AMD EPYC, Intel Xeon).", "PBEsol Fermi sheets at 295 K, with their orbits in a magnetic field, in our DFT code, in which at least one calculation stopped for want of memory: 287 s on 16 vCPUs (Intel Xeon).", "PBEsol Fermi sheets at 295 K, with their orbits in a magnetic field, in our DFT code (18 atoms): 58 s on 16 vCPUs (AMD EPYC).", "LAK Fermi sheets at 295 K, with their orbits in a magnetic field, in our DFT code, in which at least one calculation stopped for want of memory: 326 s on 16 vCPUs (Intel Xeon).", "LAK Fermi sheets at 295 K, with their orbits in a magnetic field, in our DFT code (18 atoms): 63 s on 16 vCPUs (AMD EPYC).", "HSE06 Fermi sheets at 295 K, with their orbits in a magnetic field, in our DFT code, in which at least one calculation stopped for want of memory: 718 s on 16 vCPUs (Intel Xeon).", "HSE06 Fermi sheets at 295 K, with their orbits in a magnetic field, in our DFT code (18 atoms): 365 s on 16 vCPUs (Intel Xeon).", "r²SCAN with spin–orbit coupling Fermi sheets at 295 K, with their orbits in a magnetic field, in our DFT code, in which at least one calculation stopped for want of memory: 717 s on 16 vCPUs (Intel Xeon).", "r²SCAN with spin–orbit coupling Fermi sheets at 295 K, with their orbits in a magnetic field, in our DFT code (18 atoms): 220 s on 16 vCPUs (Intel Xeon).", "r²SCAN Fermi sheets at 295 K, for the sum over their triangles, in our DFT code (18 atoms): 357 s on 16 vCPUs (Intel Xeon).", "PBEsol Fermi sheets at 295 K, for the sum over their triangles, in our DFT code, 2 runs (18 atoms): 75 to 264 s each on 16 vCPUs (AMD EPYC, Intel Xeon).", "LAK Fermi sheets at 295 K, for the sum over their triangles, in our DFT code, 2 runs (18 atoms): 80 to 371 s each on 16 vCPUs (AMD EPYC, Intel Xeon).", "HSE06 Fermi sheets at 295 K, for the sum over their triangles, in our DFT code (18 atoms): 342 s on 16 vCPUs (AMD EPYC).", "r²SCAN with spin–orbit coupling Fermi sheets at 295 K, for the sum over their triangles, in our DFT code, 2 runs (18 atoms): 320 to 1,287 s each on 16 vCPUs (AMD EPYC)."]}